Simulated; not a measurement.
{"formula": "Ac2SiI2", "space_group": "R-3m", "property": "lattice thermal conductivity", "of": {"temperature_K": 300}, "method": {"name": "the phonons' Boltzmann equation with three-phonon, four-phonon and isotope scattering, and wave-like tunnelling between branches, on forces from r²SCAN+rVV10", "program": "The DFT code, phono3py 4.13 and FourPhonon 1.3, with our own scripts for the force constants", "known_error": "In our test of r²SCAN+rVV10 near 300 K on 14 crystals of layers or chains, and none of molecules, it was typically a factor of 1.4 from the measured value, and mostly too high."}, "notes": ["The crystal is taken as perfectly ordered, and any mixing of its elements on one kind of site, as in a solid solution, would usually lower the conductivity, and greatly if their masses differ widely.", "The conductivity is a mean over directions, for the perfect lattice as it is at 0 K, whether or not that survives to this temperature.", "The force constants were fitted to the forces in 114 randomly displaced supercells, with Born charges found by perturbation theory with r²SCAN.", "Across weak bonds the value is the least sure: in three layered crystals, other random supercells moved it by 11 to 24%, and the ratio of the best direction to the worst by up to 37%.", "The strongest bonds set the cubic forces' share, which says little of a loosely held atom.", "The carriers' medians are weighted by the heat that each mode carries, and that of the free path needn't be the product of the other two. These medians follow whichever modes still carry the heat, so more scattering can raise them.", "The carriers' speed along a direction is only its part that way, and the figures that name no direction are of the mean.", "Branches are counted from the lowest at each wavevector.", "The phonons' mesh has 2,601 wavevectors, and a listed mode's share of the heat is that of all its equivalent wavevectors together. The modes nearest Γ also stand for the longer waves that the mesh misses, so their shares, and those of the lowest frequencies, depend on the mesh.", "Tunnelling between branches is in the conductivity, and is left out of the shares of the heat and of the medians.", "The grains' walls are taken to scatter every phonon. The values by axis within one grain include tunnelling.", "Ac is taken as one isotope, and the defects that radioactive decay leaves in a real crystal, which lower its conductivity, are left out.", "Wavevectors q are in the reciprocal axes of the conventional cell.", "The vibrations are calculated without spin–orbit coupling, which can shift them with such heavy atoms."], "caution": "Some of these results are doubtful; see the notes after them.", "structure": {"cell": {"a": 4.644, "c": 33.037}, "sites": [["Ac", "6c", 0, 0, 0.3856], ["Si", "3a", 0, 0, 0], ["I", "6c", 0, 0, 0.2168]], "relaxed_in": "r²SCAN+rVV10", "starting_structure": "a calculated one from the Alexandria database"}, "values": {"conductivity_W_per_m_K": 2.8, "conductivity_by_axis_W_per_m_K": {"a": 3.8, "b": 3.8, "c": 0.69}, "isotopically_pure_conductivity_W_per_m_K": 2.8, "conductivity_in_100_nm_grains_W_per_m_K": 1.9, "conductivity_by_axis_within_one_100_nm_grain_W_per_m_K": {"a": 2.7, "b": 2.7, "c": 0.43}, "frequency_below_which_heat_is_carried_in_100_nm_grains_cm-1": {"50%": 40, "90%": 98}, "percent_of_heat_by_the_lowest_three_branches_in_100_nm_grains": 70, "lattice_thermal_diffusivity_mm2_per_s": 2.8, "isochoric_heat_capacity_MJ_per_m3_K": 0.98, "heat_carriers": {"median_free_path_nm": 35, "median_speed_km_per_s": 1.3, "median_lifetime_ps": 24, "percent_of_heat_capacity_that_carries_half_the_heat": 3.5}, "heat_carriers_along_the_best_direction": {"median_speed_km_per_s": 1.2, "median_lifetime_ps": 24, "percent_of_heat_capacity_that_carries_half_the_heat": 2.3}, "heat_carriers_along_the_worst_direction": {"median_speed_km_per_s": 0.68, "median_lifetime_ps": 47, "percent_of_heat_capacity_that_carries_half_the_heat": 0.38}, "frequency_below_which_heat_is_carried_cm-1": {"50%": 35, "90%": 89}, "percent_of_heat_by_frequency_cm-1": {"0 to 20": 25, "20 to 40": 35, "40 to 60": 21, "60 to 80": 7, "80 to 100": 6, "100 to 120": 3, "over 120": 4}, "percent_of_heat_by_branch": {"1": 27, "2": 24, "3": 26, "4": 3, "5": 2, "6": 3, "7 to 15": 14}, "modes_that_carry_the_most_heat": [{"branch": 3, "at": "q = (1/17, 0, 0)", "equivalent_wavevectors": 6, "frequency_cm-1": 15, "speed_km_per_s": 3.0, "lifetime_ps": 90, "percent_of_heat": 3.0}, {"branch": 3, "at": "q = (1/17, 0, 1/3)", "equivalent_wavevectors": 6, "frequency_cm-1": 15, "speed_km_per_s": 2.8, "lifetime_ps": 120, "percent_of_heat": 2.7}, {"branch": 2, "at": "q = (0, 1/17, 1/3)", "equivalent_wavevectors": 6, "frequency_cm-1": 8, "speed_km_per_s": 1.6, "lifetime_ps": 270, "percent_of_heat": 1.9}, {"branch": 2, "at": "q = (1/17, 0, 0)", "equivalent_wavevectors": 6, "frequency_cm-1": 9, "speed_km_per_s": 1.8, "lifetime_ps": 140, "percent_of_heat": 1.7}, {"branch": 3, "at": "q = (0, 1/17, 1/3)", "equivalent_wavevectors": 6, "frequency_cm-1": 17, "speed_km_per_s": 2.9, "lifetime_ps": 54, "percent_of_heat": 1.3}, {"branch": 3, "at": "q = (1/17, 1/17, 1/3)", "equivalent_wavevectors": 12, "frequency_cm-1": 26, "speed_km_per_s": 2.7, "lifetime_ps": 34, "percent_of_heat": 1.1}, {"branch": 3, "at": "q = (0, 0, 1/3)", "equivalent_wavevectors": 2, "frequency_cm-1": 7, "speed_km_per_s": 2.1, "lifetime_ps": 240, "percent_of_heat": 0.8}, {"branch": 1, "at": "q = (0, 1/17, 1/3)", "equivalent_wavevectors": 6, "frequency_cm-1": 8, "speed_km_per_s": 1.3, "lifetime_ps": 150, "percent_of_heat": 0.7}], "heat_capacity_weighted_anharmonic_linewidth_percent_of_frequency": 2.1, "cubic_forces_at_classical_thermal_displacements_percent_of_harmonic": 21, "four_phonon_percent_of_heat_carrying_phonons_scattering": 12, "tunnelling_percent_of_conductivity": 2}, "ground_state": {"method": "r²SCAN+rVV10", "program": "dft", "energy_above_hull_meV_per_atom": 0, "magnetic_order": "none"}, "notes_on_the_results": {"notes": ["The conductivity would be 18% higher without four-phonon scattering, and 4% lower in the relaxation-time approximation.", "Our own correction for the longest sound waves, which phono3py's mesh samples poorly, gives 6% of the conductivity.", "By the fitted force constants, the lowest optical mode at Γ is 50 cm⁻¹, moving the atoms mostly perpendicular to c, with 61% of its kinetic energy on I and 39% on Ac; and the lowest mode of the waves that double the cell, at q = (0, 0, 3/2), is 12 cm⁻¹, moving the atoms mostly perpendicular to c, with 66% of its kinetic energy on Ac and 30% on I. Under 40 cm⁻¹ the fit can be off by tens of cm⁻¹, and can hide a weak instability. A mode can be low because its atoms are heavy, so these shares needn't show which atom is held most loosely.", "A separate calculation of its harmonic spectrum, by frozen waves, found no imaginary mode at its own wavevectors.", "The remaining notes are on the crystal's structure and ground state.", "The crystal's relaxation moved far from the starting structure.", "The crystal's relaxation began in space group C2/m with 5 atoms in the primitive cell, and ended within 0.03 Å of the higher symmetry of space group R-3m.", "At its size, the gap in r²SCAN+rVV10 is typically 20 to 40% too narrow, by our tests, and can be under half the real one."]}, "run_times": {"this_property": ["Drawing of randomly displaced supercells: 1 s on 4 vCPUs (Intel Xeon).", "r²SCAN+rVV10 single point, 80 runs: from 39 s (25 atoms, 8 k-points) to 2.5 min (30 atoms, 12 k-points) on 16 vCPUs, summing to 2.1 h.", "r²SCAN+rVV10 single point, 38 runs (20 atoms): from 3.0 min to 5.2 min (both of those: 8 k-points) on 4 vCPUs (Intel Xeon), summing to 2.4 h.", "r²SCAN DFPT permittivity and Born charges with their ground state (5 atoms, 192 k-points, 1,536-point k-mesh for the field's response in a reduced basis): 14 min on 16 vCPUs (Intel Xeon).", "phono3py and FourPhonon, phonon Boltzmann transport with three-phonon scattering and randomly sampled four-phonon processes, after a fit of force constants to given forces (5 atoms, 2,601 three-phonon q-points): 3.8 min on 16 vCPUs (AMD EPYC).", "Together these used 47 vCPU-hours."]}}